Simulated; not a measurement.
{"formula": "Ce4Fe3B6", "space_group": "R-3m", "property": "plasma frequency and Fermi velocity", "method": {"name": "r²SCAN", "program": "The DFT code and BoltzTraP2 26.3.1", "known_error": "In our tests on 28 metals, its plasma frequencies missed the measured ones by 13% in the median and were mostly too high, most of all in the magnets Fe and FeSn, at 1.7 and 2.6 times the measured."}, "notes": ["BoltzTraP2 interpolated the bands from 515 irreducible k-points. The sums over the Fermi surface are at 300 K, without spin–orbit coupling. The plasma frequency is Drude's, unscreened. All electrons are taken to have one mean free path λ, which isn't calculated. Correlations that make electrons heavier are left out.", "These are the figures of the magnetic order that is given, and can change much with that order.", "Where Ce's 4f states lie at the Fermi level, their correlation can make the real velocity and plasma frequency far lower.", "The remaining notes are on the crystal's structure and ground state.", "r²SCAN leaves the 4f electron of trivalent Ce at the Fermi level, which can make an insulator a metal. A partly filled 4f shell has several states in r²SCAN, and a calculation can end in one that is up to 0.1 eV per atom above the lowest. r²SCAN puts the magnetic metals Cr, Fe and Co too low in energy beside many of their compounds, so one that has been made can seem unstable, most of all where that element is among its competing phases.", "r²SCAN can give a metal moments that are too large, or that the real one lacks, and can choose the wrong order."], "structure": {"cell": {"a": 5.264, "c": 22.427}, "sites": [["Ce", "6c", 0, 0, 0.2591], ["Ce", "6c", 0, 0, 0.4071], ["Fe", "3a", 0, 0, 0], ["Fe", "6c", 0, 0, 0.1117], ["B", "18g", 0.3319, 0, 0.5]], "relaxed_in": "r²SCAN", "starting_structure": "a calculated one from the Materials Project"}, "values": {"plasma_frequency_eV": 1.42, "rms_fermi_velocity_1e5_m_per_s": 1.32, "resistivity_times_mean_free_path_1e-16_ohm_m2": 36.4}, "ground_state": {"method": "r²SCAN", "program": "dft", "energy_above_hull_meV_per_atom": 18, "magnetic_order": "antiferromagnetic"}, "notes_on_the_results": {"notes": ["On their own k-mesh, these sums have 0.61 states per eV and atom at the Fermi level.", "The resistivity times λ is 35.5 × 10⁻¹⁶ Ω m² in the ab plane and 38.2 along c, with a harmonic mean of 36.4."]}, "run_times": {"this_property": ["r²SCAN single point with band energies, 8 runs (26 atoms, 392 k-points, spin-polarised): from 1.9 min (bands at 42 k-points) to 3.3 min (bands at 320 k-points) on 16 vCPUs (AMD EPYC), summing to 22 min.", "BoltzTraP2, band interpolation and Boltzmann transport, 4 runs (26 atoms, 30 bands): from 5 s (42 irreducible k-points) to 11 s (515 irreducible k-points) on 4 vCPUs (Intel Xeon), summing to 29 s.", "Together these used 6.0 vCPU-hours."]}}